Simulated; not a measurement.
{"formula": "Hf2Si", "space_group": "I4/mcm", "property": "dilute substitutional solute", "of": {"solute": "Ag"}, "method": {"name": "r²SCAN supercell, relaxed in a fixed cell and corrected for its strain", "program": "dft", "known_error": "In pure non-magnetic metals, plain r²SCAN missed 22 measured heats of solution by 0.13 eV on average and up to 0.5, 32 changes of volume by 0.6 Å³ and up to 3.8, with transition metals' the worst, and 18 bindings with a vacancy by 0.07 eV and up to 0.2, and all three heats at saturation were 0.3 to 0.7 eV too high; no compound was checked."}, "notes": ["One atom of Ag took the place of one of Si or Hf in a supercell of 48 atoms that repeats every 10.3 Å, and the atoms were relaxed in the fixed cell. Each of two unlike sites was calculated.", "The values leave out spin–orbit coupling."], "structure": {"cell": {"a": 6.556, "c": 5.172}, "sites": [["Hf", "8h", 0.1568, 0.6568, 0], ["Si", "4a", 0, 0, 0.25]], "relaxed_in": "r²SCAN", "starting_structure": "a calculated one from the Materials Project"}, "values": {"replaces": "Si", "heat_of_solution_from_its_element_eV": 0.85, "chemical_potential_of_the_replaced_atom_for_that_heat_from_its_element_eV": -2.37, "heat_of_solution_at_saturation_eV": 1.16, "change_of_volume_Å3_per_solute_atom": 6.9}, "ground_state": {"method": "r²SCAN", "program": "dft", "energy_above_hull_meV_per_atom": 0, "magnetic_order": "none"}, "notes_on_the_results": {"notes": ["Its heat of solution on Si is 0.85 eV, counted from fcc Ag (space group Fm-3m). That is for the growth of the host that favours the solute most, with a chemical potential, counted from the element at 0 K, of −2.37 eV for Si, in equilibrium with elemental Hf. The heat would be 2.14 eV on Hf, in the growth that favours each. So those differences needn't be site preferences. The Ag prefers the site of Si to that of Hf by 1.82 eV where the host is grown poorest in Si, and the site of Si to that of Hf by 0.26 eV where it is poorest in Hf. At saturation the heat on Si is 1.16 eV, with chemical potentials, counted from the elements at 0 K, of −0.12 eV for Ag and −2.17 eV for Si, in equilibrium with solid Hf₂Ag from the Materials Project. The higher the heat at saturation, the less dissolves.", "With the Ag on Si, relaxing moves the nearest atoms: 2 Si by 0.01 Å outwards; 8 Hf by 0.06 Å outwards. The Ag stays on the site, and as nearest neighbours has 2 Si at 2.60 Å and 8 Hf at 2.85 Å. By the cell's stress and the host's bulk modulus, each atom of Ag would swell the crystal by 6.9 Å³, or 37% of a mean atom's volume. For the fixed cell's strain, 0.02 eV has been taken off its energy there. The Ag has next to no moment.", "On Hf the Ag would change the volume by −2.2 Å³, and has 4 Si at 2.81 Å and 7 Hf at 2.92 to 3.34 Å.", "No site between the atoms was calculated. Each cell was relaxed again after the Ag had been pushed 0.3 Å off its place, so that no symmetry could hold it. That gained no more than 0.02 eV. A lower form may still have been missed. Zero-point motion and the entropy of vibrations are left out."]}, "run_times": {"this_property": ["Choice of a supercell: 3 s on 16 vCPUs (Intel Xeon).", "r²SCAN single point, 3 runs (6 atoms, 1,536 k-points): 17 to 24 s each on 4 vCPUs (AMD EPYC), summing to 64 s.", "r²SCAN single point, 4 runs (48 atoms): from 92 s (3×3×3 k-mesh, spin-polarised) to 3.4 min (192 k-points) on 16 vCPUs (AMD EPYC), summing to 9.3 min.", "r²SCAN relaxation in a fixed cell, 6 runs (48 atoms, 3×3×3 k-mesh): from 57 s to 2.4 min (both of those: 5 steps) on 16 vCPUs (AMD EPYC), summing to 8.8 min.", "Together these used 4.9 vCPU-hours.", "Its runs, timed or not, include those on the perfect crystal, but not any shared ones behind its elements' energies and its competing phases."]}}